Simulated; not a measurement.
{"formula": "NbV2Sb", "space_group": "Ama2", "property": "electric field gradients and quadrupole couplings", "method": {"name": "r²SCAN", "program": "dft", "known_error": "In our tests on 74 crystals, none a known magnet or with a U, 83 quadrupole couplings lay typically 10% from the measured ones, but small ones can be far off, and in four salts with nearly degenerate d orbitals Fe's Mössbauer splittings were mostly 1.6 to 3 times too large."}, "notes": ["The gradients are for atoms at rest. Vzz is the tensor's principal value of largest size. A coupling is the size of eQVzz/h, for the isotope's tabulated quadrupole moment Q (Stone, IAEA, INDC(NDS)-0833, 2021). A site's number counts its element's sites in the structure's order.", "Spin–orbit coupling is left out, which can move the gradients at and beside Sb. In our tests it moved some heavy elements' by next to nothing, and Bi's in Bi₂Se₃ by over half.", "The gradients are those of the magnetic state, whose order, uneven filling of the orbitals or slight distortion can give a site a gradient or an asymmetry that the structure's symmetry forbids. Where it makes a site's atoms differ, the largest is given. An NQR line leaves out the hyperfine field of that order, which would split it."], "caution": "Some of these results are doubtful; see the notes after them.", "values": {"sites": {"Nb": {"Vzz_1e21_V_per_m2": 2.51, "asymmetry": 0.55, "isotope": "93Nb", "quadrupole_coupling_size_MHz": 19.4, "highest_NQR_line_MHz": 3.15}, "V1": {"Vzz_1e21_V_per_m2": -2.1, "asymmetry": 0.34, "isotope": "51V", "quadrupole_coupling_size_MHz": 2.64, "highest_NQR_line_MHz": 0.558}, "V2": {"Vzz_1e21_V_per_m2": -1.98, "asymmetry": 0.43, "isotope": "51V", "quadrupole_coupling_size_MHz": 2.48, "highest_NQR_line_MHz": 0.522}, "Sb": {"Vzz_1e21_V_per_m2": 3.06, "asymmetry": 0.16, "Vzz_axis": "at 62° to its shortest bond (to V)", "isotope": "121Sb", "quadrupole_coupling_size_MHz": 40.2, "highest_NQR_line_MHz": 12.0}}}, "structure": {"cell": {"a": 5.037, "b": 7.113, "c": 7.182}, "sites": [["Nb", "4b", 0.25, 0.1239, 0], ["V", "4a", 0, 0, 0.3652], ["V", "4b", 0.25, 0.3702, 0.2532], ["Sb", "4b", 0.25, 0.2369, 0.6216]], "relaxed_in": "r²SCAN", "starting_structure": "a calculated one from the Open Quantum Materials Database"}, "ground_state": {"method": "r²SCAN", "program": "dft", "energy_above_hull_meV_per_atom": 48, "magnetic_order": "antiferromagnetic", "kind_of_order_is_decided_in_this_method": false}, "notes_on_the_results": {"notes": ["By Löwdin's projections, Sb's p orbital along the axis of Vzz holds 1.23 electrons, and the two across it 1.23 each on average. These counts move charge from anions to cations, so they compare only between sites with like neighbours, and to about 0.03 electron. In our tests an imbalance of under 0.2 electron followed the gradient poorly.", "At Nb, V1 and V2, a coarser mesh of k-points may change the gradient by up to a quarter, or by 0.04 × 10²¹ V/m² where it is small.", "The remaining notes are on the crystal's structure and ground state.", "The magnetic order is undecided, since the lowest states are too close to rank with confidence. DFT often gives a metal weak moments that the real one lacks, so this one's may not be real."]}, "run_times": {"this_property": ["r²SCAN single point with electric field gradients, 2 runs (8 atoms, spin-polarised): 4.2 min (1,458 k-points) and 6.7 min (3,072 k-points) on 16 vCPUs (AMD EPYC).", "r²SCAN single point (8 atoms, 700 k-points, spin-polarised): 2.0 min on 16 vCPUs (AMD EPYC).", "Together these used 3.4 vCPU-hours."]}}